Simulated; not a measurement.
{"formula": "SiTe", "space_group": "Cmc2_1", "property": "effective masses", "method": {"name": "r²SCAN+rVV10 without spin–orbit coupling or phonons, as the bare bands' conductivity masses, averaged over each edge's carriers at 300 K", "program": "The DFT code and BoltzTraP2 26.3.1", "known_error": "In our tests against HSE06 with spin–orbit coupling, r²SCAN's mean masses were 8% off for the electrons of 12 semiconductors and 13% off for the holes of nine, which were mostly too light."}, "notes": ["The layers lie in the ac plane.", "A carrier's mass is the harmonic mean over directions.", "The distance to the next band is the least at one k-point, among the states within 0.1 eV of the edge.", "Spin–orbit coupling on its heavy atoms can change the masses markedly.", "Coordinates of k are in the reciprocal axes of the conventional cell.", "The remaining notes are on the crystal's structure and ground state.", "Without spin–orbit coupling, a narrow gap in r²SCAN+rVV10 of a compound of Sb, Te, Hg or Tl can be too wide as well as too narrow."], "caution": "Some of these results are doubtful; see the notes after them.", "values": {"electron_mass_mₑ": 0.25, "electron_masses_by_direction_mₑ": {"along c": 0.16, "along b": 0.32, "along a": 0.4}, "electron_mass_within_layers_mₑ": 0.23, "electron_density_of_states_mass_mₑ": 0.53, "effective_density_of_conduction_states_at_300_K_per_cm3": 9.8e+18, "conduction_bottom_at": "zone-boundary point k = (0.5, 0.5, 0)", "distance_to_the_next_conduction_band_eV": 0.92, "hole_mass_mₑ": 0.66, "hole_masses_by_direction_mₑ": {"along c": 0.3, "along b": 1.2, "along a": 2.4}, "hole_mass_within_layers_mₑ": 0.54, "hole_density_of_states_mass_mₑ": 3.5, "effective_density_of_valence_states_at_300_K_per_cm3": 1.6e+20, "valence_top_at": "near k = (0, 0.78, 0.1)", "distance_to_the_next_valence_band_eV": 0.26}, "structure": {"cell": {"a": 3.839, "b": 14.69, "c": 4.066}, "sites": [["Si", "4a", 0, 0.0414, 0], ["Te", "4a", 0, 0.3496, 0.3936]], "relaxed_in": "r²SCAN+rVV10", "starting_structure": "a calculated one from the Alexandria database"}, "ground_state": {"method": "r²SCAN+rVV10", "program": "dft", "energy_above_hull_meV_per_atom": 58, "magnetic_order": "none"}, "notes_on_the_results": {"notes": ["HSE06 puts the valence top near k = (0.13, 1, 0.07), so the holes' masses may differ from these.", "The remaining notes are on the crystal's structure and ground state.", "The crystal's relaxation began in space group P2_1 with 4 atoms in the primitive cell, and ended within 0.03 Å of the higher symmetry of space group Cmc2_1."]}, "run_times": {"this_property": ["r²SCAN+rVV10 single point with band energies, 5 runs (4 atoms, 216 k-points): from 6 s (bands at 23 k-points) to 14 s (bands at 275 k-points) on 4 vCPUs, summing to 50 s.", "r²SCAN+rVV10 single point with band energies, 2 runs (4 atoms, 216 k-points, bands at 320 k-points): 6 s each on 16 vCPUs (AMD EPYC).", "BoltzTraP2, band interpolation and Boltzmann transport (4 atoms, 3 bands, 618 irreducible k-points): 39 s on 4 vCPUs (AMD EPYC).", "Together these used 9.1 vCPU-minutes."]}}